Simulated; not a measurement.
{"formula": "Rb2NaMoCl6", "space_group": "Fm-3m", "property": "magnetic ground state among collinear orders", "method": {"name": "r²SCAN+U+rVV10 (U = 2.7 eV on Mo)", "program": "dft", "known_error": "On oxides and halides with a U in our tests, it told rightly whether a magnet has a net moment or is an antiferromagnet in 158 of 184, missed measured ordered moments by 0.3 μB on average, and gave an order to 10 of 11 that really have none. Its competing phases and elements may have used any of our builds. Put on one zero, their energies agreed within 0.13 meV per atom in nine of ten, but about one magnetic run in fifty ended in another state."}, "notes": ["The moments are spins alone, and a site's is that within a sphere whose radius is about 0.4 of its atom's shortest bond. That holds only a third to three quarters of a 4d or 5d ion's spin."], "caution": "Some of these results are doubtful; see the notes after them.", "structure": {"cell": {"a": 10.241}, "sites": [["Rb", "8c", 0.25, 0.25, 0.25], ["Na", "4a", 0, 0, 0], ["Mo", "4b", 0.5, 0.5, 0.5], ["Cl", "24e", 0.26, 0, 0]], "relaxed_in": "r²SCAN+U+rVV10 (U = 2.7 eV on Mo)", "starting_structure": "a calculated one from the Materials Project"}, "values": {"magnetic_order": "antiferromagnetic", "kind_of_order_is_decided_in_this_method": true, "net_moment_μB_per_formula_unit": 0.0, "site_moments_μB": {"Mo": [2.13, -2.13]}, "list_of_orders": [{"order": "the ground state's order (spins opposed in 2/3 of the Mo–Mo pairs at 7.24 Å)", "energy_meV_per_magnetic_atom": -2.8}, {"order": "spins opposed in half of the Mo–Mo pairs at 7.24 Å", "energy_meV_per_magnetic_atom": -2.1}, {"order": "parallel spins", "energy_meV_per_magnetic_atom": 0}, {"order": "no moments", "energy_meV_per_magnetic_atom": 3371}]}, "ground_state": {"method": "r²SCAN+U+rVV10", "program": "dft", "energy_above_hull_meV_per_atom": 0}, "notes_on_the_results": {"notes": ["By their coarse meshes of k-points, the list's energies can be several meV off.", "Spins are opposed in 2/3 of the Mo–Mo pairs at 7.24 Å and in none at 10.24 Å. The spins form alternating (100) layers, 5.1 Å apart. With its spins parallel, the net moment is 3.00 μB per formula unit, which counts the spin outside the spheres too.", "This is the lowest state found from four collinear starts. The list's distances and energies, per Mo, are from rougher runs with fewer k-points, on the structure relaxed from parallel spins. With the full k-points, and relaxed only where that promised a gain, this state lies 2.8 meV per Mo below parallel spins. Relaxing this order promised next to no gain, so its structure is the one to which the parallel start relaxed. In the list, the state at +3371 is a metal.", "The gap in r²SCAN+U+rVV10 may be too narrow, but a U on Mo or W can also open a gap in a crystal that is really a metal."]}}